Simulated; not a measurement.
{"material": "amorphous Hf₅₈La₃₀Si₁₂ oxynitride with 42% N", "family": "amorphous high-κ oxides", "design": {"base": "Hf", "second": "La", "second_percent": 30, "third": "Si", "third_percent": 12, "fourth": null, "fourth_percent": 0, "nitrogen": 42}, "nominal_atomic_percent": {"Hf": 22.93, "La": 11.86, "N": 25.39, "O": 35.07, "Si": 4.75}, "method": "One cell of this glass, which learned potentials quenched from the melt and DFT then relaxed. One cell's values scatter about the glass's. Springs kept the hot anions from pairing. So fast a quench leaves more disorder than a real glass has, and the composition may really crystallise or unmix. VASP then calculated the cells in r²SCAN+rVV10 at one k-point, without spin. A cell counts as relaxed if no force is over 0.15 eV/Å. A learned potential proposes how the ions follow a strain or a field, and directions in which it slides are pinned. That can leave one cell's modulus a fifth too high. The moduli are Voigt's averages, an upper bound. Neighbours are counted within 1.32 times the cation's usual distance to its three nearest anions, and their means are over the cations. The mean bond length averages each kind of bond's median. The formation energy is from the elements' crystals and molecules, whose runs had their own cutoff and k-meshes, with no correction. The electrons' responses are plain r²SCAN's. The spectrum is of independent electrons on a finer mesh, with the empty bands raised by HSE06's shift. Tauc's line is fitted where α is 30,000 to 200,000 per cm, and no gap is given where it ends well below the cells' lowest transitions. The index is at 633 nm, from ε∞ in a finite field, with that spectrum's dispersion.", "check_against_measurements": {"summary": "Against measurements on dense films and bulk glasses of oxides and oxynitrides, this method's mean error, and its root-mean-square error in a change, were: density 1% low and 5% (45 cases); Young's modulus 18% low and 21% (29 cases); index 1% high and 3% (34 cases); dielectric constant κ 3% low and 37% (76 cases); Tauc gap 13% low and 23% (31 cases, and 1 with no value). Over amorphous materials of all sorts, they were 1% high and 2% for 50 bond lengths, and 1% high and 13% for 53 coordination numbers. No formation energy or thermal conductivity was compared.", "properties": {"density": {"bar": "met", "least_change_taken_as_resolved": "12%"}, "Young's modulus": {"bar": "missed, with an error in a change of 21% (23% among films), against a bar of 11% and 64% for predicting no change", "least_change_taken_as_resolved": "26%"}, "refractive index": {"bar": "missed, with an error in a change of 4.1% among films, against a bar of 3.5% and 19% for predicting no change", "least_change_taken_as_resolved": "7%"}, "dielectric constant κ": {"bar": "missed, with an error in a change of 37% (45% among films), against a bar of 15% and 90% for predicting no change", "least_change_taken_as_resolved": "57%"}, "Tauc gap": {"bar": "missed, with an error in a change of 23%, against a bar of 9% and 39% for predicting no change", "least_change_taken_as_resolved": "26%"}, "mean bond length": {"bar": "missed, with an error in a change of 2.7% among films, against a bar of 2% and 22% for predicting no change", "least_change_taken_as_resolved": "4%"}, "mean coordination number": {"bar": "missed, with an error in a change of 13% (15% among films), against a bar of 10% and 69% for predicting no change", "least_change_taken_as_resolved": "17%"}}}, "known_limit": "In the comparison with measurements, five of nine films with much La or Zr had a calculated κ of 1.6 to 1.8 times the measured one, though two of LaLuO₃ had a third too little. So a rise in κ that comes from adding either may not be real.", "atoms_in_the_cell": {"Hf": 23, "La": 11, "N": 25, "O": 35, "Si": 5}, "density_g_per_cm3": 7.82, "youngs_modulus_gpa": 122.889, "mean_coordination": 5.769, "mean_bond_length_angstrom": 2.224, "formation_energy_ev_per_atom": -2.767, "bulk_modulus_gpa": 103.193, "shear_modulus_gpa": 47.21, "failures": [], "structure_from_the_learned_potential": {"cubic_cell_side_angstrom": 11.269, "positions_angstrom": {"Hf": [[0.713, 9.108, 6.127], [7.252, 7.648, 2.1], [0.197, 6.209, 7.873], [1.595, 3.852, 2.255], [8.522, 1.144, 8.478], [4.576, 1.929, 0.767], [4.632, 5.099, 2.11], [2.659, 9.061, 8.855], [10.706, 5.851, 11.114], [1.961, 0.615, 7.196], [1.976, 0.133, 1.978], [10.254, 9.156, 1.006], [3.873, 1.66, 4.739], [5.323, 10.683, 2.681], [10.768, 9.624, 9.188], [3.216, 9.536, 4.598], [6.08, 9.201, 5.247], [8.829, 9.13, 6.824], [2.835, 6.798, 5.964], [9.068, 4.362, 2.607], [9.221, 10.53, 3.83], [8.942, 4.298, 7.925], [7.733, 11.164, 0.875]], "La": [[7.412, 1.647, 5.061], [2.184, 7.945, 1.149], [5.002, 3.109, 7.751], [5.654, 10.842, 9.521], [0.955, 3.58, 5.636], [10.495, 1.695, 0.003], [7.072, 5.467, 5.213], [6.807, 4.79, 10.866], [2.537, 4.346, 10.118], [10.739, 7.114, 3.82], [5.623, 6.945, 8.26]], "N": [[1.741, 8.075, 4.588], [2.892, 3.638, 3.995], [10.943, 3.947, 3.427], [9.945, 2.701, 9.112], [3.242, 11.118, 8.752], [4.236, 2.071, 10.013], [3.951, 5.094, 6.48], [9.964, 1.088, 4.284], [5.643, 0.125, 0.746], [6.077, 8.776, 3.288], [7.739, 9.07, 0.457], [1.89, 7.635, 7.535], [5.953, 6.322, 1.243], [1.903, 10.787, 5.448], [5.342, 2.968, 5.207], [0.785, 1.768, 2.291], [8.106, 0.943, 10.484], [4.952, 11.014, 4.741], [5.06, 5.504, 3.995], [4.323, 8.375, 5.964], [9.472, 10.667, 8.016], [10.178, 9.126, 5.194], [1.411, 1.924, 9.515], [11.176, 7.236, 1.328], [3.064, 2.117, 6.531]], "O": [[9.381, 2.437, 1.955], [5.724, 3.467, 1.319], [4.731, 5.081, 9.549], [3.365, 9.774, 2.535], [3.072, 3.333, 0.986], [7.884, 3.694, 4.013], [1.044, 6.175, 9.842], [9.679, 8.187, 10.324], [7.821, 10.394, 5.485], [3.784, 1.085, 2.621], [7.428, 9.033, 8.837], [8.381, 6.247, 3.299], [0.954, 5.833, 5.897], [10.453, 8.056, 7.666], [9.58, 10.99, 1.804], [8.418, 2.594, 6.927], [1.428, 8.903, 10.336], [6.541, 1.002, 7.926], [8.953, 5.052, 0.688], [0.966, 10.133, 7.923], [2.636, 0.462, 0.169], [0.78, 9.807, 1.856], [7.26, 7.815, 6.286], [0.822, 4.131, 8.084], [7.023, 4.874, 7.826], [2.673, 5.739, 1.83], [7.31, 0.097, 2.989], [7.32, 6.845, 10.027], [9.876, 5.614, 9.206], [0.481, 4.242, 0.472], [4.479, 8.587, 9.454], [0.266, 1.766, 7.102], [10.691, 10.659, 10.832], [9.832, 5.302, 6.544], [9.21, 8.654, 2.72]], "Si": [[4.232, 4.349, 4.938], [2.839, 1.075, 9.883], [7.982, 8.303, 10.202], [10.575, 2.123, 3.126], [0.246, 2.624, 8.505]]}}, "structure_relaxed_by_dft": {"cubic_cell_side_angstrom": 11.238, "positions_angstrom": {"Hf": [[0.691, 9.115, 6.085], [7.234, 7.626, 2.088], [0.21, 6.208, 7.842], [1.575, 3.888, 2.244], [8.504, 1.138, 8.444], [4.567, 1.926, 0.777], [4.611, 5.053, 2.094], [2.652, 9.036, 8.831], [10.685, 5.838, 11.063], [1.949, 0.625, 7.19], [1.976, 0.136, 1.991], [10.225, 9.121, 1.0], [3.849, 1.656, 4.738], [5.319, 10.657, 2.667], [10.764, 9.577, 9.171], [3.206, 9.518, 4.583], [6.061, 9.165, 5.247], [8.789, 9.094, 6.824], [2.827, 6.791, 5.934], [9.0, 4.331, 2.578], [9.19, 10.496, 3.819], [8.924, 4.299, 7.906], [7.731, 11.173, 0.87]], "La": [[7.366, 1.603, 5.076], [2.189, 7.929, 1.16], [5.014, 3.094, 7.732], [5.64, 10.807, 9.505], [0.908, 3.565, 5.606], [10.505, 1.692, 11.236], [7.069, 5.406, 5.219], [6.78, 4.76, 10.816], [2.539, 4.337, 10.089], [10.71, 7.052, 3.812], [5.592, 6.918, 8.225]], "N": [[1.725, 8.067, 4.567], [2.873, 3.643, 4.004], [10.89, 3.957, 3.394], [9.918, 2.708, 9.088], [3.246, 11.082, 8.746], [4.226, 2.085, 9.99], [3.994, 5.117, 6.474], [9.922, 1.089, 4.291], [5.636, 0.119, 0.736], [6.068, 8.757, 3.279], [7.738, 9.067, 0.445], [1.87, 7.613, 7.511], [5.92, 6.297, 1.236], [1.893, 10.789, 5.417], [5.323, 2.953, 5.203], [0.789, 1.771, 2.296], [8.059, 0.982, 10.435], [4.946, 10.99, 4.733], [5.068, 5.478, 3.979], [4.294, 8.373, 5.983], [9.469, 10.633, 8.008], [10.135, 9.085, 5.167], [1.402, 1.901, 9.476], [11.146, 7.198, 1.339], [3.046, 2.135, 6.533]], "O": [[9.347, 2.406, 1.931], [5.756, 3.442, 1.323], [4.7, 5.059, 9.529], [3.362, 9.746, 2.519], [3.118, 3.386, 1.026], [7.856, 3.645, 4.001], [1.068, 6.17, 9.816], [9.667, 8.133, 10.299], [7.796, 10.35, 5.49], [3.791, 1.089, 2.62], [7.432, 8.998, 8.791], [8.341, 6.207, 3.274], [0.95, 5.82, 5.873], [10.425, 8.04, 7.63], [9.562, 10.954, 1.806], [8.35, 2.618, 6.912], [1.412, 8.889, 10.31], [6.533, 0.938, 7.864], [8.936, 5.025, 0.654], [0.988, 10.101, 7.895], [2.632, 0.506, 0.187], [0.772, 9.792, 1.853], [7.224, 7.765, 6.28], [0.812, 4.13, 8.055], [7.0, 4.849, 7.87], [2.643, 5.745, 1.86], [7.292, 0.113, 2.976], [7.3, 6.822, 10.007], [9.862, 5.616, 9.161], [0.498, 4.215, 0.442], [4.458, 8.543, 9.461], [0.25, 1.77, 7.068], [10.649, 10.633, 10.8], [9.781, 5.278, 6.478], [9.176, 8.617, 2.71]], "Si": [[4.22, 4.347, 4.936], [2.84, 1.075, 9.857], [7.97, 8.277, 10.174], [10.538, 2.109, 3.117], [0.243, 2.622, 8.479]]}}, "run_times": ["melt and quench on the learned potential PET-MAD-S 1.6 (with VASP's single points, to correct its pressure), 6 runs (96 to 104 atoms): 5,795 to 8,417 s each on 4 vCPUs (AMD EPYC, Intel Xeon).", "r²SCAN+rVV10 relaxation in VASP, 6 runs (96 to 104 atoms): 819 to 3,067 s each on 16 vCPUs (AMD EPYC, Intel Xeon).", "r²SCAN response to a field in VASP, 4 runs (96 to 104 atoms): 1,480 to 3,577 s each on 16 vCPUs (AMD EPYC, Intel Xeon).", "r²SCAN+rVV10 force constants in VASP, 4 runs (96 to 104 atoms): 920 to 1,111 s each on 16 vCPUs (AMD EPYC).", "r²SCAN+rVV10 elastic constants in VASP, 6 runs (96 to 104 atoms): 1,255 to 3,254 s each on 16 vCPUs (AMD EPYC, Intel Xeon).", "HSE06 levels in VASP, 4 runs (96 to 104 atoms): 334 to 510 s each on 16 vCPUs (AMD EPYC, Intel Xeon).", "r²SCAN optical spectrum in VASP, 4 runs (96 to 104 atoms): 819 to 1,227 s each on 16 vCPUs (AMD EPYC, Intel Xeon)."]}